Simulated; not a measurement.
{"formula": "C15H8F2O", "space_group": "Pmn2_1", "property": "refractive index and optical absorption", "method": {"name": "r²SCAN+rVV10 by independent particles, moved to HSE06's gap, without excitons, local fields, phonons or spin–orbit coupling", "program": "dft", "known_error": "In our tests on three crystals of molecules or rare-gas atoms the refractive index was 6 to 9% too high, partly because their relaxed cells are denser than the measured ones."}, "notes": ["Local fields, which are strong in a molecule or a molecular ion, would lower the index most along its bonds, and can halve the birefringence, though they hardly changed a carbonate's.", "The onsets rest on HSE06's gap, which is too narrow in such crystals, and leave out excitons, which lower a real edge and so take back much of that error, or reverse it. In our two tests, that gap lay 0.3 and 0.4 eV above the measured edge of absorption.", "Coordinates of k are in the reciprocal axes of the conventional cell.", "The remaining notes are on the crystal's structure and ground state.", "In a crystal of molecules, the gap in r²SCAN+rVV10 was typically 35 to 45% narrower than by G₀W₀ in our tests."], "values": {"refractive_index_at_long_wavelengths": 1.82, "electronic_permittivity": 3.31, "refractive_index_at_589_nm": 1.9, "refractive_index_at_589_nm_by_polarisation": {"along a": 2.2, "along b": 1.58, "along c": 1.85}, "birefringence_at_long_wavelengths": 0.501, "birefringence_at_589_nm": 0.614, "abbe_number": 14, "onset_of_direct_absorption_at_1_per_μm_eV": 3.78, "onset_above_band_gap_eV": 0.17, "onset_of_direct_absorption_at_10_per_μm_eV": 4.09, "direct_absorption_at_589_nm_per_μm": 0, "efficiency_of_an_ideal_solar_cell_0.5_μm_thick_by_direct_absorption_percent": 0.2}, "structure": {"cell": {"a": 24.666, "b": 3.718, "c": 5.974}, "sites": [["C", "2a", 0, 0.1374, 0], ["C", "4b", 0.0278, 0.9868, 0.1842], ["C", "4b", 0.0781, 0.8879, 0.2871], ["C", "4b", 0.0807, 0.7297, 0.4997], ["C", "4b", 0.1262, 0.9531, 0.168], ["C", "4b", 0.1305, 0.6371, 0.5904], ["C", "4b", 0.1769, 0.7031, 0.4668], ["C", "4b", 0.1761, 0.8604, 0.2567], ["H", "4b", 0.0443, 0.6752, 0.5944], ["H", "4b", 0.1236, 0.0764, 0.0041], ["H", "4b", 0.1335, 0.5123, 0.7536], ["H", "4b", 0.2136, 0.9076, 0.1675], ["O", "2a", 0, 0.2857, 0.817], ["F", "4b", 0.2251, 0.6077, 0.5549]], "relaxed_in": "r²SCAN+rVV10", "starting_structure": "a measured one from the Crystallography Open Database"}, "ground_state": {"method": "r²SCAN+rVV10", "program": "dft", "energy_above_hull_meV_per_atom": 326, "magnetic_order": "none"}, "notes_on_the_results": {"notes": ["Every transition is moved up by 0.95 eV, which makes the least direct gap 3.78 eV, as in HSE06. The band gap in HSE06 is 3.61 eV, and without phonons nothing is absorbed between the two.", "The transition across r²SCAN+rVV10's least direct gap, at the zone-boundary point k = (0.5, 0.5, 0.5), is weak: its Kane energy 2|p|²/m is 0.02 eV, as a mean over polarisations (0.00 along a, 0.00 along b and 0.05 along c). Several states lie at each end, and the Kane energy is summed over those at one end. The first transition at that point whose mean Kane energy is 1 eV or more lies 0.43 eV higher.", "Some polarisation reaches 1 per μm at 3.78 eV, and each has done so by 4.05 eV. But they don't all reach it at once until 4.80 eV. By axis, it is first reached at 4.04 eV along a, 3.87 eV along b and 3.78 eV along c.", "Up to 11 eV, the mean ε₂, smoothed by 0.1 eV, has peaks of 11 at 4.2 eV, 3.7 at 5.4 eV, 5.0 at 6.5 eV and 1.2 at 8.5 eV."]}, "run_times": {"this_property": ["HSE06 single point with band energies (52 atoms, 24 k-points, bands at 4 k-points): 30 s on 32 vCPUs (AMD EPYC).", "r²SCAN+rVV10 single point with independent-particle optics (52 atoms, 32 k-points, 16-point k-mesh for the optics, 218 bands, k·p interpolation between the k-points): 34 s on 16 vCPUs (AMD EPYC).", "r²SCAN+rVV10 single point with independent-particle optics (52 atoms, 32 k-points, 1 k-point for the optics, 74 empty bands): 31 s on 16 vCPUs (AMD EPYC).", "Together these used 33 vCPU-minutes."]}}